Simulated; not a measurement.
{"formula": "PdAu2Bi4", "space_group": "C2/m", "property": "relaxed structure and formation energy", "method": {"name": "r²SCAN+rVV10", "program": "dft"}, "notes": ["A learned potential took the relaxation's first steps, and DFT finished it. No distortion of lower symmetry was looked for, except any that an order of spins or orbitals brings, so the crystal may be unstable against one.", "The values with spin–orbit coupling rest on a further run, with no atom moved. All the others leave it out. In our tests on four compounds of Pb, formation energies lay 0.12 eV per atom below measured enthalpies on average without the coupling, and 0.03 below with it.", "The hull is built from a list of measured and predicted phases of these elements, in the same method. Most of those were relaxed by a learned potential and then loosely by DFT, which in a few left the potential's cell as it was.", "In our tests the cohesive energies of 22 transition metals missed by 0.4 eV per atom on average, and a compound carries its elements' errors in proportion.", "Without spin–orbit coupling, which lowers free atoms of Tl, Pb, Bi and Po, the cohesive energy is too high.", "The states at the Fermi level are averaged over about 0.1 eV.", "A label such as Bi1 counts that element's sites, in the structure's order.", "The formation energy is relative to fcc Pd (ferromagnetic in r²SCAN+rVV10, unlike the real metal; the moments lower that metal by about 10 meV per Pd atom), fcc Au and rhombohedral Bi.", "Our list of phases has no other structure of this formula, so none was compared."], "structure": {"cell": {"a": 13.263, "b": 4.356, "c": 7.462, "beta": 123.54}, "sites": [["Pd", "2a", 0, 0, 0], ["Au", "4i", 0.2579, 0, 0.2708], ["Bi", "4i", 0.1098, 0, 0.4562], ["Bi", "4i", 0.3766, 0, 0.0404]], "relaxed_in": "r²SCAN+rVV10", "before_relaxation": {"source": "a calculated one from the Alexandria database", "space_group": "C2/m", "cell": {"a": 13.452, "b": 4.4, "c": 7.573, "beta": 123.23}, "sites": [["Pd", "2a", 0, 0, 0], ["Au", "4i", 0.2574, 0, 0.2714], ["Bi", "4i", 0.1091, 0, 0.4559], ["Bi", "4i", 0.377, 0, 0.0419]]}}, "values": {"formation_energy_eV_per_atom": -0.089, "energy_above_hull_meV_per_atom": 14, "cohesive_energy_eV_per_atom": 3.27, "band_gap_eV": 0.0, "states_at_fermi_level_per_eV_per_atom": 0.51, "unenhanced_sommerfeld_coefficient_mJ_per_K2_per_mol_of_atoms": 1.2, "density_g_per_cm3": 12.35, "volume_Å3_per_atom": 25.67, "magnetic_order": "none", "formation_energy_with_spin_orbit_eV_per_atom": -0.058, "band_gap_with_spin_orbit_eV": 0.0, "states_at_fermi_level_with_spin_orbit_per_eV_per_atom": 0.52, "dimensions_of_bonding": 3, "is_polar": false, "nearest_neighbours_Å": {"Au–Bi": 2.83, "Pd–Bi": 2.84}, "neighbours": {"Pd": "6 Bi (4 at 2.84 and 2 at 2.87 Å) and 2 Au at 2.85 Å", "Au": "6 Bi (2 at 2.83, 1 at 2.90 and 3 at 2.96 Å) and 1 Pd at 2.85 Å", "Bi1": "3 Au (2 at 2.83 and 1 at 2.96 Å), 1 Pd at 2.87 Å and 1 Bi at 3.32 Å", "Bi2": "2 Pd at 2.84 Å and 3 Au (1 at 2.90 and 2 at 2.96 Å)"}, "lowest_mixture_of_other_formulas": [{"formula": "PdAuBi2", "space_group": "P-3m1", "share_of_atoms": 0.571, "formation_energy_eV_per_atom": -0.178, "structure_is_from": "OQMD"}, {"formula": "AuBi2", "space_group": "Pa-3", "share_of_atoms": 0.429, "formation_energy_eV_per_atom": -0.003, "structure_is_by_analogy": true}], "energy_above_that_mixture_meV_per_atom": 14}, "notes_on_the_results": {"notes": ["The relaxed crystal is itself among the listed phases, one from Alexandria.", "No lower state came from starting with parallel spins."], "on_the_method": {"known_error": "On compounds with a large volume per atom in our tests, it missed measured formation enthalpies by 0.06 eV per atom and volumes by 1.7% on average. Its competing phases and elements may have used any of our builds. Put on one zero, their energies agreed within 0.13 meV per atom in nine of ten, but about one magnetic run in fifty ended in another state."}}, "run_times": {"relaxation_and_ground_state": ["The learned potential PET-MAD, first guess at the structure, which DFT may not use (7 atoms): 13 s on 4 vCPUs (AMD EPYC).", "r²SCAN+rVV10 single point, 2 runs (7 atoms): 12 s (48 k-points, spin-polarised) and 13 s (192 k-points, light settings) on 4 vCPUs (AMD EPYC).", "r²SCAN+rVV10 single point, 3 runs (7 atoms): from 7 s (192 k-points, spin-polarised, light settings) to 13 s (540 k-points) on 16 vCPUs (AMD EPYC), summing to 29 s.", "r²SCAN+rVV10 relaxation (7 atoms, 225 k-points, 5 steps): 13 s on 16 vCPUs (AMD EPYC).", "r²SCAN+rVV10 single point with band energies (7 atoms, 270 k-points, bands at 362 k-points): 14 s on 16 vCPUs (AMD EPYC).", "r²SCAN+rVV10 single point with density of states (7 atoms, 108 k-points, 864-point k-mesh for the density of states): 12 s on 16 vCPUs (AMD EPYC).", "r²SCAN+rVV10+SOC single point with density of states (7 atoms, 108 k-points, 864-point k-mesh for the density of states): 35 s on 16 vCPUs (AMD EPYC).", "Together these used 30 vCPU-minutes."]}}